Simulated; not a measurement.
{"formula": "HfMoAl6", "space_group": "P4/mmm", "property": "relaxed structure and formation energy", "method": {"name": "r²SCAN", "program": "dft", "known_error": "On alloys and other crystals with few anions or none in our tests, it missed measured formation enthalpies by 0.05 eV per atom and volumes by 1.5% on average. Its competing phases and elements may have used any of our builds. Put on one zero, their energies agreed within 0.13 meV per atom in nine of ten, but about one magnetic run in fifty ended in another state."}, "notes": ["A learned potential took the relaxation's first steps, and DFT finished it. No distortion of lower symmetry was looked for, except any that an order of spins or orbitals brings, so the crystal may be unstable against one.", "The values with spin–orbit coupling rest on a further run, with no atom moved. All the others leave it out.", "The hull is built from a list of measured and predicted phases of these elements, in the same method. Most of those were relaxed by a learned potential and then loosely by DFT, which in a few left the potential's cell as it was.", "In our tests the cohesive energies of 22 transition metals missed by 0.4 eV per atom on average, and a compound carries its elements' errors in proportion.", "The states at the Fermi level are averaged over about 0.1 eV.", "A label such as Al1 counts that element's sites, in the structure's order.", "The formation energy is relative to hcp Hf, bcc Mo and fcc Al.", "Our list of phases has no other structure of this formula, so none was compared."], "structure": {"cell": {"a": 3.847, "c": 8.55}, "sites": [["Hf", "1a", 0, 0, 0], ["Mo", "1d", 0.5, 0.5, 0.5], ["Al", "1b", 0, 0, 0.5], ["Al", "1c", 0.5, 0.5, 0], ["Al", "4i", 0, 0.5, 0.2546]], "relaxed_in": "r²SCAN", "before_relaxation": {"source": "a calculated one, made by putting other elements into a structure from the Materials Project or the Crystallography Open Database and relaxing it with the learned potential PET-OMat", "space_group": "P4/mmm", "cell": {"a": 3.869, "c": 8.619}, "sites": [["Hf", "1a", 0, 0, 0], ["Mo", "1d", 0.5, 0.5, 0.5], ["Al", "1b", 0, 0, 0.5], ["Al", "1c", 0.5, 0.5, 0], ["Al", "4i", 0, 0.5, 0.2574]]}}, "values": {"formation_energy_eV_per_atom": -0.378, "energy_above_hull_meV_per_atom": 18, "cohesive_energy_eV_per_atom": 4.57, "band_gap_eV": 0.0, "states_at_fermi_level_per_eV_per_atom": 0.3, "unenhanced_sommerfeld_coefficient_mJ_per_K2_per_mol_of_atoms": 0.71, "density_g_per_cm3": 5.73, "volume_Å3_per_atom": 15.82, "magnetic_order": "none", "formation_energy_with_spin_orbit_eV_per_atom": -0.378, "band_gap_with_spin_orbit_eV": 0.0, "states_at_fermi_level_with_spin_orbit_per_eV_per_atom": 0.29, "dimensions_of_bonding": 3, "is_polar": false, "nearest_neighbours_Å": {"Al–Al": 2.72, "Hf–Al": 2.72, "Mo–Al": 2.72}, "neighbours": {"Hf": "12 Al (4 at 2.72 and 8 at 2.90 Å) [cuboctahedron]", "Mo": "12 Al (4 at 2.72 and 8 at 2.85 Å) [cuboctahedron]", "Al1": "4 Mo at 2.72 Å and 8 Al at 2.85 Å [cuboctahedron]", "Al2": "4 Hf at 2.72 Å and 8 Al at 2.90 Å [cuboctahedron]", "Al3": "8 Al (4 at 2.72, 2 at 2.85 and 2 at 2.90 Å), 2 Mo at 2.85 Å and 2 Hf at 2.90 Å [cuboctahedron]"}, "shortest_distances_of_other_pairs_Å": {"Hf–Hf": 3.85, "Mo–Mo": 3.85}, "lowest_mixture_of_other_formulas": [{"formula": "HfAl3", "space_group": "I4/mmm", "share_of_atoms": 0.5, "formation_energy_eV_per_atom": -0.439, "structure_is_from": "the Materials Project"}, {"formula": "MoAl3", "space_group": "C2/m", "share_of_atoms": 0.5, "formation_energy_eV_per_atom": -0.355, "structure_is_from": "the Materials Project"}], "energy_above_that_mixture_meV_per_atom": 18}, "notes_on_the_results": {"notes": ["The relaxed crystal is itself among the listed phases, one built by analogy with a form of TiMoAl₆.", "No lower state came from starting with parallel or opposed spins.", "Its electrons could fill whole bands, but these overlap the next by at least 0.91 eV."]}, "run_times": {"relaxation_and_ground_state": ["The learned potential PET-MAD, first guess at the structure, which DFT may not use (8 atoms): 11 s on 4 vCPUs (AMD EPYC).", "r²SCAN single point, 8 runs: from 6 s (8 atoms, 72 k-points, spin-polarised) to 22 s (16 atoms, 128 k-points, spin-polarised, light settings) on 4 vCPUs (AMD EPYC), summing to 91 s.", "r²SCAN single point (16 atoms, 128 k-points, spin-polarised, light settings): 9 s on 16 vCPUs (AMD EPYC).", "r²SCAN relaxation (8 atoms, 294 k-points, 5 steps): 11 s on 4 vCPUs (AMD EPYC).", "r²SCAN single point with band energies (8 atoms, 384 k-points, bands at 178 k-points): 12 s on 4 vCPUs (AMD EPYC).", "r²SCAN single point with density of states (8 atoms, 144 k-points, 1,152-point k-mesh for the density of states): 13 s on 4 vCPUs (AMD EPYC).", "r²SCAN+SOC single point with density of states (8 atoms, 144 k-points, 1,152-point k-mesh for the density of states): 12 s on 16 vCPUs (AMD EPYC).", "Together these used 15 vCPU-minutes."]}}